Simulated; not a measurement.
{"formula": "Mn3PtO8", "space_group": "R-3m", "property": "orbital make-up of the electronic states", "method": {"name": "r²SCAN+U+rVV10 (U = 1.7 eV on Mn), with Löwdin's projections of the states", "program": "our DFT code", "known_error": "In our tests on eleven compounds of Cr to Ni, VASP's U, which acts on other orbitals than our DFT code's, gave the d states 1 to 9 points more of the valence edge, in one made the lowest empty state another band's, and moved the d states' centre up by up to 0.4 eV and the anion's p down by up to 0.6 in the five where those were compared, while another choice of orbitals often changes a share by 10 to 60% of itself."}, "notes": ["Our DFT code projects the states on free atoms' orbitals, made orthogonal by Löwdin's method, and our own script averages over energy, so counts and shares are approximate.", "A shell's centre is the mean energy of the middle 80% of its filled states, over all its element's atoms, and its marks are the means around their 10% and 90% points. Its count includes its share of the bonds, so a formally empty shell has one too.", "What a shell has below the lowest energy that is counted, as in the 2s bands of N, O and F, is left out, so its count can be short.", "Energies are from the valence-band top, and states are counted down to −12 eV. A shell may have gaps between its marks, so its centre is a mean and needn't be a level. Weight in a distant band can pull a mark far out, and the centre too.", "The U lowers the filled states of the shell that it acts on and raises the empty ones, so these figures depend on its size.", "The shares of the highest filled and the lowest empty state are means over any states that are degenerate with them. Those within 0.3 eV can differ, since a flatter band nearby can outweigh that state.", "The rest of the states lies in shells that aren't named, such as most elements' outer s, or in no orbital, as between the atoms. Most metals' empty p shells aren't projected on, so their neighbours' counts and shares take in part of that weight.", "These states are calculated without spin–orbit coupling, which would split Pt 5d.", "The remaining notes are on the crystal's structure and ground state.", "In our tests on oxides, the gap in r²SCAN with a U missed measured ones by 0.5 eV on average, and was about as often too wide as too narrow.", "With spin–orbit coupling a gap in r²SCAN+U+rVV10 is usually too narrow, so it needn't be nearer the real one than the gap without.", "r²SCAN+U+rVV10 can choose the wrong magnetic order, or give one to a crystal that really has none."], "caution": "The crystal's structure or ground state is in some doubt; see the notes after the results.", "structure": {"cell": {"a": 5.857, "c": 13.121}, "sites": [["Mn", "9d", 0.5, 0, 0.5], ["Pt", "3b", 0, 0, 0.5], ["O", "6c", 0, 0, 0.2385], ["O", "18h", 0.1597, 0.8403, 0.0939]], "relaxed_in": "r²SCAN+U+rVV10 (U = 1.7 eV on Mn)", "starting_structure": "a calculated one from the Alexandria database"}, "values": {"filled_shells": {"Mn 3d": {"electrons_per_atom": 4.8, "centre_eV": -4.4, "lower_mark_eV": -6.7, "upper_mark_eV": -2.0}, "Pt 5d": {"electrons_per_atom": 7.6, "centre_eV": -3.7, "lower_mark_eV": -6.8, "upper_mark_eV": -0.5}, "O 2p": {"electrons_per_atom": 4.8, "centre_eV": -3.59, "lower_mark_eV": -6.4, "upper_mark_eV": -1.1}}, "shares_within_0.3_eV_of_the_valence_band_top_percent": {"O 2p": 57, "Pt 5d": 34, "Mn 3d": 6, "the rest": 3}, "shares_within_0.3_eV_of_the_conduction_band_bottom_percent": {"Mn 3d": 51, "O 2p": 40, "Pt 5d": 2, "the rest": 7}, "shares_of_the_highest_filled_state_percent": {"O 2p": 58, "Pt 5d": 36, "Mn 3d": 4, "the rest": 2}, "shares_of_the_lowest_empty_state_percent": {"Mn 3d": 55, "O 2p": 35, "Pt 5d": 2, "the rest": 9}, "other_spins_edge_below_the_valence_band_top_eV": 0.29, "other_spins_edge_above_the_conduction_band_bottom_eV": 0.78, "top_and_bottom_have_opposite_spins": false}, "ground_state": {"method": "r²SCAN+U+rVV10", "program": "our DFT code", "energy_above_hull_meV_per_atom": 98, "magnetic_order": "ferromagnetic", "kind_of_order_is_decided_in_this_method": false}, "notes_on_the_results": {"notes": ["The remaining notes are on the crystal's structure and ground state.", "The magnetic order is undecided, since the lowest states are too close to rank with confidence.", "The gap depends on the order: in r²SCAN+U+rVV10 and on the same k-points, another state, with opposed spins and no net moment, has a gap that is 0.33 eV wider."]}, "run_times": {"this_property": ["Our DFT code, r²SCAN+U+rVV10 single point with density of states (12 atoms, 6×6×6 k-mesh, 12×12×12 k-mesh for the density of states, spin-polarised): 24 s on 16 vCPUs (AMD EPYC)."]}}